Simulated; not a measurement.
{"formula": "AgZn2AlTe4", "space_group": "I-42m", "property": "electronic permittivity and Born charges", "method": {"name": "HSE06 perturbation theory, with the ions held, on the structure from r²SCAN+rVV10", "program": "dft", "known_error": "In our tests of HSE06 on 19 crystals without moments, the electronic permittivity was typically 2% from the measured one, and at worst 35% too low."}, "notes": ["The indices and the reflectance, at normal incidence, hold well below the gap and above the vibrations, and the polarisability is by Clausius and Mossotti's relation. A single permittivity is a mean over directions, and the single index and the reflectance follow from the mean electronic permittivity. The principal indices are listed lowest first, and the birefringence is their spread.", "Tensors have x along a and y in the plane of a and b, and a Born tensor is that of the atom at its site's listed position, with a row for each direction of the field.", "The structure's stability wasn't tested in HSE06.", "The values leave out spin–orbit coupling.", "The remaining notes are on the crystal's structure and ground state.", "r²SCAN+rVV10 puts Cu's and Ag's filled d levels too high, so such a compound's gap is typically 0.6 to 1.1 eV too narrow, and can close.", "With spin–orbit coupling a gap in r²SCAN+rVV10 is usually too narrow, so it needn't be nearer the real one than the gap without."], "values": {"electronic_permittivity": 7.34, "refractive_index": 2.71, "principal_refractive_indices": [2.706, 2.71, 2.71], "birefringence": 0.005, "reflectance_below_the_gap": 0.212, "electronic_polarisability_Å3_per_formula_unit": 37.8, "electronic_permittivity_tensor": [[7.34, 0, 0], [0, 7.34, 0], [0, 0, 7.32]], "born_charges_e": [{"site": "Ag", "mean": 0.97, "tensor": [[1.01, 0, 0], [0, 1.01, 0], [0, 0, 0.88]]}, {"site": "Zn", "mean": 2.09, "tensor": [[2.16, 0.11, 0], [-0.11, 2.16, 0], [0, 0, 1.96]]}, {"site": "Al", "mean": 2.41, "tensor": [[2.26, 0, 0], [0, 2.26, 0], [0, 0, 2.72]]}, {"site": "Te", "mean": -1.89, "tensor": [[-1.9, 0.15, 0.32], [0.15, -1.9, 0.32], [0.27, 0.27, -1.88]]}]}, "structure": {"cell": {"a": 6.202, "c": 12.132}, "sites": [["Ag", "2a", 0, 0, 0], ["Zn", "4d", 0, 0.5, 0.25], ["Al", "2b", 0, 0, 0.5], ["Te", "8i", 0.2405, 0.2405, 0.3718]], "relaxed_in": "r²SCAN+rVV10", "starting_structure": "a calculated one, made by putting other elements into a structure from the Materials Project or the Crystallography Open Database and relaxing it with the learned potential PET-OMat"}, "ground_state": {"method": "r²SCAN+rVV10", "program": "dft", "energy_above_hull_meV_per_atom": 5, "magnetic_order": "none"}, "notes_on_the_results": {"notes": ["The field's k-mesh was a little too coarse. So the response is corrected by two thirds of the change that r²SCAN shows from that mesh to a converged one, since HSE06's electronic permittivity changed by about that share in our tests. Uncorrected, its mean is 7.16."]}, "run_times": {"this_property": ["HSE06 single point (8 atoms, 16 k-points): 14 s on 16 vCPUs (AMD EPYC).", "HSE06 DFPT permittivity and Born charges with their ground state, 2 runs (8 atoms): 4.8 min (16 k-points) and 16 min (75 k-points) on 16 vCPUs (AMD EPYC).", "r²SCAN DFPT permittivity and Born charges with their ground state, 2 runs (8 atoms, 75 k-points): 73 s and 3.8 min (672-point k-mesh for the field's response in a reduced basis) on 16 vCPUs (AMD EPYC).", "Together these used 6.9 vCPU-hours."]}}